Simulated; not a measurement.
{"formula": "KEu(SO4)2", "space_group": "P-1", "property": "electric field gradients and quadrupole couplings", "method": {"name": "r²SCAN", "program": "dft", "known_error": "In our tests on 74 crystals, none a known magnet or with a U, 83 quadrupole couplings lay typically 10% from the measured ones, but small ones can be far off, and in four salts with nearly degenerate d orbitals Fe's Mössbauer splittings were mostly 1.6 to 3 times too large."}, "notes": ["The gradients are for atoms at rest. Vzz is the tensor's principal value of largest size. A coupling is the size of eQVzz/h, for the isotope's tabulated quadrupole moment Q (Stone, IAEA, INDC(NDS)-0833, 2021). A site's number counts its element's sites in the structure's order.", "Spin–orbit coupling is left out, which can move the gradients at and beside Eu. In our tests it moved some heavy elements' by next to nothing, and Bi's in Bi₂Se₃ by over half.", "The gradients are those of the magnetic state, whose order, uneven filling of the orbitals or slight distortion can give a site a gradient or an asymmetry that the structure's symmetry forbids. Where it makes a site's atoms differ, the largest is given. An NQR line leaves out the hyperfine field of that order, which would split it.", "The remaining notes are on the crystal's structure and ground state.", "r²SCAN puts Eu's filled 4f levels too high, which narrows the gap of a compound of divalent Eu or closes it, and its volume can be 5% too small. It also binds trivalent Eu too weakly, by about 0.6 eV for each Eu atom beyond its usual error, in our test against measurement.", "Beside the open 4f shell of trivalent Ce, Eu or Yb, the gap in r²SCAN usually opens at the 4f levels, and was 4 to 8 times too narrow in our tests on five oxides.", "r²SCAN can choose the wrong magnetic order, or give one to a crystal that really has none."], "caution": "Some of these results are doubtful; see the notes after them.", "values": {"sites": {"K": {"Vzz_1e21_V_per_m2": -1.71, "asymmetry": 0.81, "Vzz_axis": "towards a neighbouring O", "isotope": "39K", "quadrupole_coupling_size_MHz": 2.49, "highest_NQR_line_MHz": 1.37}, "Eu": {"Vzz_1e21_V_per_m2": null}, "S1": {"Vzz_1e21_V_per_m2": -0.53, "asymmetry": 0.9, "isotope": "33S", "quadrupole_coupling_size_MHz": 0.896, "highest_NQR_line_MHz": 0.505}, "S2": {"Vzz_1e21_V_per_m2": -0.7, "asymmetry": 0.53, "isotope": "33S", "quadrupole_coupling_size_MHz": 1.17, "highest_NQR_line_MHz": 0.612}, "O1": {"Vzz_1e21_V_per_m2": 12.5, "asymmetry": 0.15, "isotope": "17O", "quadrupole_coupling_size_MHz": 7.75, "highest_NQR_line_MHz": 2.32}, "O2": {"Vzz_1e21_V_per_m2": 13.5, "asymmetry": 0.13, "isotope": "17O", "quadrupole_coupling_size_MHz": 8.38, "highest_NQR_line_MHz": 2.5}, "O3": {"Vzz_1e21_V_per_m2": 12.6, "asymmetry": 0.26, "isotope": "17O", "quadrupole_coupling_size_MHz": 7.77, "highest_NQR_line_MHz": 2.3}, "O4": {"Vzz_1e21_V_per_m2": 13.7, "asymmetry": 0.11, "isotope": "17O", "quadrupole_coupling_size_MHz": 8.5, "highest_NQR_line_MHz": 2.54}, "O5": {"Vzz_1e21_V_per_m2": 13.6, "asymmetry": 0.07, "isotope": "17O", "quadrupole_coupling_size_MHz": 8.41, "highest_NQR_line_MHz": 2.52}, "O6": {"Vzz_1e21_V_per_m2": 13.3, "asymmetry": 0.12, "isotope": "17O", "quadrupole_coupling_size_MHz": 8.22, "highest_NQR_line_MHz": 2.46}, "O7": {"Vzz_1e21_V_per_m2": 13.3, "asymmetry": 0.17, "isotope": "17O", "quadrupole_coupling_size_MHz": 8.21, "highest_NQR_line_MHz": 2.45}, "O8": {"Vzz_1e21_V_per_m2": 13.6, "asymmetry": 0.12, "isotope": "17O", "quadrupole_coupling_size_MHz": 8.41, "highest_NQR_line_MHz": 2.52}}}, "structure": {"cell": {"a": 5.477, "b": 6.883, "c": 8.833, "alpha": 97.54, "beta": 93.21, "gamma": 89.12}, "sites": [["K", "2i", 0.2539, 0.3332, 0.2995], ["Eu", "2i", 0.2077, 0.196, 0.7751], ["S", "2i", 0.2573, 0.8176, 0.4379], ["S", "2i", 0.2609, 0.7233, 0.947], ["O", "2i", 0.0462, 0.6821, 0.432], ["O", "2i", 0.1077, 0.6787, 0.0703], ["O", "2i", 0.1807, 0.9618, 0.3335], ["O", "2i", 0.1705, 0.9044, 0.8905], ["O", "2i", 0.2477, 0.5609, 0.8197], ["O", "2i", 0.3145, 0.9116, 0.5942], ["O", "2i", 0.4747, 0.7042, 0.3823], ["O", "2i", 0.4816, 0.2514, 0.9933]], "relaxed_in": "r²SCAN", "starting_structure": "a guess, made by putting other elements into another crystal's structure, and relaxing or resizing it with learned potentials"}, "ground_state": {"method": "r²SCAN", "program": "dft", "energy_above_hull_meV_per_atom": 0, "magnetic_order": "ferromagnetic", "kind_of_order_is_decided_in_this_method": false}, "notes_on_the_results": {"notes": ["In 10²¹ V/m², Vzz comes out as +5.49 (asymmetry 0.34) at Eu. That isn't given as a value, since the f shell isn't half full, and this calculation can't be relied on for which of its orbitals are filled.", "Where the asymmetry is near 1, Vzz's sign and axis say little.", "The remaining notes are on the crystal's structure and ground state.", "Its Eu has a moment of about 6 μB, which marks it as trivalent, or nearly so. The real trivalent ion has no moment in its ground state, since its orbital moment, which is left out here, cancels its spin. r²SCAN also puts its one empty majority-spin 4f level at or just above the Fermi level, which closes any real gap or makes it far too narrow.", "The magnetic order is undecided, since the lowest states are too close to rank with confidence."]}, "run_times": {"this_property": ["r²SCAN single point with electric field gradients (24 atoms, 140 k-points, spin-polarised): 1.7 min on 16 vCPUs (Intel Xeon)."]}}